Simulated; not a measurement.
{"formula": "Ba3Y2O5Cl2", "space_group": "I4/mmm", "property": "elastic stiffness", "method": {"name": "r²SCAN, from the stresses under strains of about 1% with the atoms relaxed, at 0 K", "program": "dft", "known_error": "In our tests of r²SCAN on semiconductors and insulators without moments, the bulk modulus was typically 6% from the measured one (167 crystals), and the shear modulus 4%, mostly too high (57)."}, "notes": ["The constants are the independent ones, in Voigt's notation, with x along a and y in the plane of a and b.", "The first three moduli are a polycrystal's, as Hill's means of Reuss's and Voigt's bounds, and they give the sound speeds and the Debye temperature. The hydrostatic bulk modulus is a single crystal's, in the limit of zero pressure. The minimum conductivity is Cahill's estimate of what vibrations alone would carry in the same solid fully disordered, at high temperature, and isn't the crystal's.", "An elastically stable crystal can still have unstable vibrations.", "The remaining notes are on the crystal's structure and ground state.", "The gap in r²SCAN is typically 20 to 30% too narrow, by our tests."], "structure": {"cell": {"a": 4.421, "c": 24.933}, "sites": [["Ba", "2a", 0, 0, 0], ["Ba", "4e", 0, 0, 0.1617], ["Y", "4e", 0, 0, 0.4145], ["O", "2b", 0, 0, 0.5], ["O", "8g", 0, 0.5, 0.0968], ["Cl", "4e", 0, 0, 0.2947]], "relaxed_in": "r²SCAN", "starting_structure": "a calculated one from the Open Quantum Materials Database"}, "values": {"bulk_modulus_GPa": 71.7, "shear_modulus_GPa": 34.7, "young_modulus_GPa": 89.6, "poisson_ratio": 0.29, "elastically_stable": true, "elastic_constants_GPa": {"C11": 136, "C12": 72.9, "C13": 37.0, "C33": 99.5, "C44": 25.0, "C66": 58.7}, "density_g_per_cm3": 5.05, "hydrostatic_bulk_modulus_GPa": 69.5, "bulk_modulus_bounds_GPa": [69.5, 74.0], "shear_modulus_bounds_GPa": [32.6, 36.7], "universal_anisotropy_index": 0.7, "bulk_over_shear_modulus": 2.07, "young_moduli_along_x_y_z_GPa": [93.9, 93.9, 86.4], "linear_compressibilities_along_x_y_z_per_TPa": [3.46, 3.46, 7.48], "longitudinal_sound_speed_km_per_s": 4.83, "transverse_sound_speed_km_per_s": 2.62, "mean_sound_speed_km_per_s": 2.92, "debye_temperature_K": 319, "minimum_lattice_thermal_conductivity_W_per_m_K": 0.75}, "ground_state": {"method": "r²SCAN", "program": "dft", "energy_above_hull_meV_per_atom": 0, "magnetic_order": "none"}, "run_times": {"this_property": ["r²SCAN relaxation in a fixed cell for the elastic constants, 4 runs (12 atoms, 100 k-points, 5 steps): 10 to 17 s each on 16 vCPUs, summing to 54 s.", "r²SCAN relaxation in a fixed cell for the elastic constants (12 atoms, 100 k-points, 1 step): 17 s on 4 vCPUs (Intel Xeon).", "Together these used 16 vCPU-minutes."]}}